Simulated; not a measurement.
{"formula": "SrS3O9", "space_group": "P2_1", "property": "band gap under pressure", "method": {"name": "r²SCAN, from cells of slightly less and more volume with the shape and atoms relaxed, at 0 K", "program": "dft", "known_error": "In our tests of r²SCAN on nine mostly stiff crystals without moments, the gap's dE/d ln V was on average 1.0 eV from the measured one and its dE/dP 7 meV per GPa, though a soft crystal's error per GPa can be many times that."}, "notes": ["The remaining notes are on the crystal's structure and ground state.", "The gap in r²SCAN is typically 20 to 30% too narrow, by our tests."], "caution": "Some of these results are doubtful; see the notes after them.", "values": {"gap_slope_with_pressure_meV_per_GPa": 71.8, "gap_slope_with_log_volume_eV": -1.92, "least_direct_gap_slope_with_log_volume_eV": -2.1, "hydrostatic_bulk_modulus_GPa": 26.8}, "structure": {"cell": {"a": 7.148, "b": 7.63, "c": 8.639, "beta": 125.76}, "sites": [["Sr", "2a", 0.072, 0, 0.3409], ["S", "2a", 0.055, 1.0012, 0.7429], ["S", "2a", 0.3063, 0.3975, 0.2221], ["S", "2a", 0.4626, 0.8457, 0.178], ["O", "2a", 0.0729, 0.8232, 0.6951], ["O", "2a", 0.2013, 0.5246, 0.3095], ["O", "2a", 0.1754, 0.4395, 1.0213], ["O", "2a", 0.0475, 0.1339, 0.6187], ["O", "2a", 0.2781, 0.2213, 0.2657], ["O", "2a", 0.2167, 1.0451, 0.9436], ["O", "2a", 0.3544, 0.854, 0.2761], ["O", "2a", 0.335, 0.4553, 0.7405], ["O", "2a", 0.5417, 0.46, 0.332]], "relaxed_in": "r²SCAN", "starting_structure": "a calculated one from the Alexandria database"}, "ground_state": {"method": "r²SCAN", "program": "dft", "energy_above_hull_meV_per_atom": 21, "band_gap_eV": 3.75, "magnetic_order": "none"}, "notes_on_the_results": {"notes": ["With 2% less and more volume (steps of 0.02 in ln V), and the shape and atoms relaxed, the pressure changes by +0.64 and −0.43 GPa, which is a bulk modulus of 26.8 GPa. Each 1% of volume changes a by 0.20%, b by 0.54% and c by 0.34%, and the angles too.", "The r²SCAN gap changes by +37 meV when squeezed and by −40 meV when stretched, so dE/d ln V is −1.92 eV and dE/dP is 71.8 meV per GPa.", "The least direct gap changes by +42 meV when squeezed and by −42 meV when stretched, so its dE/d ln V is −2.10 eV and its dE/dP is 78.2 meV per GPa.", "Its elastic constants didn't settle whether the structure is mechanically stable, and these results are for it with its symmetry kept.", "The remaining notes are on the crystal's structure and ground state.", "The crystal's relaxation moved far from the starting structure."]}, "run_times": {"this_property": ["r²SCAN relaxation in a fixed cell, 9 runs (26 atoms, 120 k-points): from 31 s (5 steps) to 95 s (10 steps) on 16 vCPUs, summing to 10 min.", "r²SCAN single point with band energies, 3 runs (26 atoms, bands at 36 k-points): from 12 s to 17 s (both of those: 30 k-points) on 16 vCPUs (AMD EPYC), summing to 45 s.", "Together these used 3.0 vCPU-hours."]}}